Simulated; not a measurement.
{"formula": "NdRu2B2", "space_group": "Fddd", "property": "Bader charges", "method": {"name": "r²SCAN, with Bader's analysis of the density", "program": "our DFT code", "known_error": "In our tests on ten compounds of lanthanides with 4f in the core, our DFT code's charge on the lanthanide was 0.03 to 0.08 e higher than VASP's, and no other element's differed by more."}, "notes": ["A Bader charge is not an oxidation state: in a salt it's usually smaller, and in an alloy it also counts how the atoms share the space.", "Our own script averages the atoms' charges, and gives any maximum of the density on a bond between two like atoms of a non-metal or metalloid to those atoms.", "Electrons between the atoms, as in an electride, count as an atom's unless the density has a maximum there.", "The remaining notes are on the crystal's structure and ground state.", "Nd is calculated as trivalent, with its 4f electrons held in the core, so their moment and levels are left out. Its PAW file is pslibrary's, regenerated with an added f projector that was set by agreement with VASP."], "structure": {"origin_choice": 2, "cell": {"a": 6.514, "b": 9.114, "c": 9.968}, "sites": [["Nd", "8a", 0.125, 0.125, 0.125], ["Ru", "16g", 0.125, 0.125, 0.4883], ["B", "16f", 0.125, 0.4428, 0.125]], "relaxed_in": "r²SCAN", "starting_structure": "a calculated one from the Materials Project"}, "values": {"mean_charges_e": {"Nd": 1.64, "Ru": -0.46, "B": -0.36}, "mean_basin_volumes_Å3": {"Nd": 18.9, "Ru": 17.6, "B": 10.0}}, "ground_state": {"method": "r²SCAN", "program": "our DFT code", "energy_above_hull_meV_per_atom": 0, "magnetic_order_without_4f_moments": "none"}, "run_times": {"this_property": ["Our DFT code, r²SCAN single point with Bader charges (10 atoms, 576 k-points): 63 s on 4 vCPUs (AMD EPYC)."]}}